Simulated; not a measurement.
{"formula": "Sc4Hf2Al3N3", "space_group": "C2/c", "property": "relaxed structure and formation energy", "method": {"name": "r²SCAN", "program": "dft", "known_error": "On compounds other than oxides and halides in our tests, it missed measured formation enthalpies by 0.06 eV per atom and volumes by 1.6% on average. Its competing phases and elements may have used any of our builds. Put on one zero, their energies agreed within 0.13 meV per atom in nine of ten, but about one magnetic run in fifty ended in another state."}, "notes": ["A learned potential took the relaxation's first steps, and DFT finished it. No distortion of lower symmetry was looked for, except any that an order of spins or orbitals brings, so the crystal may be unstable against one.", "The values with spin–orbit coupling rest on a further run, with no atom moved. All the others leave it out.", "The hull is built from a list of measured and predicted phases of these elements, in the same method. Most of those were relaxed by a learned potential and then loosely by DFT, which in a few left the potential's cell as it was.", "In our tests the cohesive energies of 22 transition metals missed by 0.4 eV per atom on average, and a compound carries its elements' errors in proportion.", "The states at the Fermi level are averaged over about 0.1 eV.", "A label such as Sc1 counts that element's sites, in the structure's order.", "Our list of phases has no other structure of this formula, so none was compared."], "structure": {"cell": {"a": 9.63, "b": 5.562, "c": 14.68, "beta": 102.68}, "sites": [["Sc", "8f", 0.112, 0.0798, 0.0867], ["Sc", "8f", 0.2194, 0.0857, 0.4133], ["Hf", "8f", 0.0573, 0.4148, 0.9162], ["Al", "4e", 0, 0.9003, 0.25], ["Al", "8f", 0.1583, 0.425, 0.2494], ["N", "4c", 0.25, 0.25, 0], ["N", "8f", 0.0816, 0.2552, 0.5]], "relaxed_in": "r²SCAN", "before_relaxation": {"source": "a calculated one from the Open Quantum Materials Database", "space_group": "C2/c", "cell": {"a": 9.637, "b": 5.569, "c": 14.68, "beta": 102.71}, "sites": [["Sc", "8f", 0.1122, 0.0798, 0.0869], ["Sc", "8f", 0.2193, 0.0853, 0.4131], ["Hf", "8f", 0.0571, 0.415, 0.9162], ["Al", "4e", 0, 0.902, 0.25], ["Al", "8f", 0.1595, 0.4222, 0.2494], ["N", "4c", 0.25, 0.25, 0], ["N", "8f", 0.0816, 0.2553, 0.5]]}}, "values": {"formation_energy_eV_per_atom": -1.234, "energy_above_hull_meV_per_atom": 119, "cohesive_energy_eV_per_atom": 5.73, "band_gap_eV": 0.0, "states_at_fermi_level_per_eV_per_atom": 0.35, "unenhanced_sommerfeld_coefficient_mJ_per_K2_per_mol_of_atoms": 0.82, "density_g_per_cm3": 5.71, "volume_Å3_per_atom": 15.98, "magnetic_order": "none", "formation_energy_with_spin_orbit_eV_per_atom": -1.234, "band_gap_with_spin_orbit_eV": 0.0, "states_at_fermi_level_with_spin_orbit_per_eV_per_atom": 0.35, "dimensions_of_bonding": 3, "is_polar": false, "nearest_neighbours_Å": {"Hf–N": 2.19, "Sc–N": 2.24, "Hf–Al": 2.96}, "neighbours": {"Sc1 and Sc2": "3 N at 2.24 Å, 3 Al at 3.01 to 3.02 Å, 4 Hf at 3.07 to 3.25 Å and 5 Sc at 3.08 to 3.25 Å", "Hf": "3 N at 2.19 Å, 3 Al (2 at 2.96 and 1 at 2.97 Å), 1 Hf at 3.06 Å and 8 Sc at 3.07 to 3.25 Å", "Al1 and Al2": "2 Hf at 2.96 to 2.97 Å, 4 Sc at 3.01 to 3.02 Å and 6 Al at 3.05 to 3.29 Å [anticuboctahedron]", "N1": "2 Hf at 2.19 Å and 4 Sc at 2.24 Å [NHf₂Sc₄ octahedron]", "N2": "2 Hf at 2.19 Å and 4 Sc at 2.24 Å [NHf₂Sc₄ octahedron, angles 87 to 94°]"}, "lowest_mixture_of_other_formulas": [{"formula": "Sc5HfN6", "space_group": "C2/m", "share_of_atoms": 0.385, "formation_energy_eV_per_atom": -2.196, "structure_is_from": "Alexandria"}, {"formula": "Sc3AlN", "space_group": "Pm-3m", "share_of_atoms": 0.288, "formation_energy_eV_per_atom": -1.197, "structure_is_by_analogy": true}, {"formula": "Hf6Al7", "space_group": "R-3m", "share_of_atoms": 0.2, "formation_energy_eV_per_atom": -0.489, "structure_is_from": "Alexandria"}, {"formula": "HfAl2", "space_group": "P6_3/mmc", "share_of_atoms": 0.127, "formation_energy_eV_per_atom": -0.512, "structure_is_from": "the Materials Project"}], "energy_above_that_mixture_meV_per_atom": 119}, "notes_on_the_results": {"notes": ["Through its 3 N, each Sc shares edges with 2 Sc and 1 Hf, and corners with 5 Sc (Sc–N–Sc 91 to 180°) and 4 Hf. Through its 3 N, Hf shares edges with 2 Sc and 1 Hf, and corners with 8 Sc and 1 Hf (Hf–N–Hf 180°). That count leaves out Al.", "The formation energy is relative to hcp Sc (ferromagnetic in r²SCAN, unlike the real metal; the moments lower that metal by about 40 meV per Sc atom), hcp Hf, fcc Al and N₂ molecules.", "No lower state came from starting with parallel spins."]}, "run_times": {"relaxation_and_ground_state": ["The learned potential PET-MAD, first guess at the structure, which DFT may not use (24 atoms): 11 s on 4 vCPUs (Intel Xeon).", "r²SCAN single point (24 atoms, 24 k-points, spin-polarised): 60 s on 4 vCPUs (Intel Xeon).", "r²SCAN single point, 4 runs (24 atoms): from 13 s (90 k-points, light settings) to 32 s (243 k-points) on 16 vCPUs (Intel Xeon), summing to 89 s.", "r²SCAN relaxation, 2 runs (24 atoms): 24 s (243 k-points, 4 steps) and 34 s (96 k-points, 5 steps) on 16 vCPUs.", "r²SCAN single point with band energies (24 atoms, 120 k-points, bands at 164 k-points): 75 s on 16 vCPUs (Intel Xeon).", "r²SCAN single point with density of states (24 atoms, 54 k-points, 432-point k-mesh for the density of states): 14 s on 16 vCPUs (AMD EPYC).", "r²SCAN+SOC single point with density of states (24 atoms, 54 k-points, 432-point k-mesh for the density of states): 2.2 min on 16 vCPUs (Intel Xeon).", "Together these used 1.7 vCPU-hours."]}}